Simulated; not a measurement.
{"formula": "WRu3", "space_group": "Imm2", "property": "plasma frequency and Fermi velocity", "method": {"name": "r²SCAN", "program": "The DFT code and BoltzTraP2 26.3.1", "known_error": "In our tests on 28 metals, its plasma frequencies missed the measured ones by 13% in the median and were mostly too high, most of all in the magnets Fe and FeSn, at 1.7 and 2.6 times the measured."}, "notes": ["BoltzTraP2 interpolated the bands from 560 irreducible k-points. The sums over the Fermi surface are at 300 K, without spin–orbit coupling. The plasma frequency is Drude's, unscreened. All electrons are taken to have one mean free path λ, which isn't calculated. Correlations that make electrons heavier are left out."], "caution": "The crystal's structure or ground state is in some doubt; see the notes after the results.", "structure": {"cell": {"a": 2.745, "b": 8.67, "c": 4.731}, "sites": [["W", "2a", 0, 0, 0], ["Ru", "2b", 0, 0.5, 0.0052], ["Ru", "4d", 0, 0.2491, 0.6708]], "relaxed_in": "r²SCAN", "starting_structure": "a calculated one from the Alexandria database"}, "values": {"plasma_frequency_eV": 6.4, "rms_fermi_velocity_1e5_m_per_s": 5.37, "resistivity_times_mean_free_path_1e-16_ohm_m2": 6.77, "lowest_plasma_frequency_eV": 5.99, "highest_plasma_frequency_eV": 6.77, "resistivity_times_mean_free_path_along_best_axis_1e-16_ohm_m2": 6.24, "resistivity_times_mean_free_path_along_worst_axis_1e-16_ohm_m2": 8.11}, "ground_state": {"method": "r²SCAN", "program": "dft", "energy_above_hull_meV_per_atom": 40, "magnetic_order": "none"}, "notes_on_the_results": {"notes": ["The plasma frequency is 6.77 eV along a, 6.43 along b and 5.99 along c, with a root mean square of 6.40.", "The resistivity times λ is 6.24 × 10⁻¹⁶ Ω m² along a, 6.28 along b and 8.11 along c, with a harmonic mean of 6.77.", "The remaining notes are on the crystal's structure and ground state.", "The crystal lies 40 meV per atom above another structure of this formula, one from the Materials Project in space group P6_3/mmc."]}, "run_times": {"this_property": ["r²SCAN single point with band energies, 3 runs (4 atoms, 784 k-points): from 14 s (bands at 221 k-points) to 23 s (bands at 560 k-points) on 4 vCPUs (AMD EPYC), summing to 52 s.", "BoltzTraP2, band interpolation and Boltzmann transport, 2 runs (4 atoms, 6 bands): 13 s (221 irreducible k-points) and 13 s (560 irreducible k-points) on 4 vCPUs (AMD EPYC).", "Together these used 5.2 vCPU-minutes."]}}